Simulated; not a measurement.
{"formula": "MoSeS", "space_group": "P-6m2", "property": "self-trapping of a carrier as a small polaron", "of": {"carrier": "hole"}, "method": {"name": "r²SCAN+rVV10 supercell at one k-point, searched from several distortions in PBEsol, with the carrier's self-interaction avoided by taking its energy from an orbital of the distorted, neutral cell and its forces from a run with a twentieth of it", "program": "VASP 6.6.1, with our DFT code for the permittivities", "known_error": "In 34 cases in oxides and halides, of which only three were free holes, it agreed with measurement on whether a carrier traps itself."}, "notes": ["A starting distortion around a single atom was calculated for Mo, Se and S."], "caution": "The crystal's structure or ground state is in some doubt; see the notes after the results.", "structure": {"cell": {"a": 3.237, "c": 12.766}, "sites": [["Mo", "1a", 0, 0, 0], ["Mo", "1d", "1/3", "2/3", 0.5], ["Se", "2g", 0, 0, 0.3683], ["S", "2h", "1/3", "2/3", 0.1204]], "relaxed_in": "r²SCAN+rVV10", "starting_structure": "a calculated one from the Alexandria database"}, "values": {"trapping_energy_eV": 0.0}, "ground_state": {"method": "r²SCAN+rVV10", "program": "our DFT code", "energy_above_hull_meV_per_atom": 13, "magnetic_order": "none"}, "notes_on_the_results": {"notes": ["The supercell has 54 atoms, and its images lie 9.7 Å apart. In that cell, at one mean-value k-point, away from Γ, VASP relaxed seven starting distortions with PBEsol, in which none bound the hole, and then the likeliest of them with r²SCAN+rVV10. In r²SCAN+rVV10, at that k-point, the undistorted cell's highest filled orbital is 71% on Mo, 16% on Se and 13% on S, counting only what lies within spheres about the atoms.", "No self-trapped hole was found. From the likeliest starting structure it spread too far to count as localised in both functionals, even when the forces that it exerts on the atoms were artificially increased. So the trapping energy is given as 0. A large polaron, wider than the cell, isn't ruled out.", "The remaining notes are on the crystal's structure and ground state.", "At its size, the gap in r²SCAN+rVV10 is typically 20 to 40% too narrow, by our tests, and can be under half the real one."]}, "run_times": {"this_property": ["Our DFT code, r²SCAN single point, 2 runs (6 atoms): 5 s (98 k-points) and 7 s (432 k-points) on 4 vCPUs (AMD EPYC).", "Our DFT code, r²SCAN single point with band energies, 2 runs (6 atoms, 300 k-points): 6 s (bands at 13 k-points) and 13 s (bands at 124 k-points) on 4 vCPUs (AMD EPYC).", "Our DFT code, r²SCAN DFPT Γ-point phonons, permittivity and Born charges with their ground state (6 atoms, 300 k-points, further k-points of its own for the field's response): 24 s on 16 vCPUs (AMD EPYC)."]}}